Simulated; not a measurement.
{"formula": "CH10AlFN2O6P2", "space_group": "Cmcm", "property": "band gap", "method": {"name": "HSE06, without phonons or spin–orbit coupling, but for the values that name the coupling", "program": "dft"}, "notes": ["Coordinates of k are in the reciprocal axes of the conventional cell."], "structure": {"cell": {"a": 16.613, "b": 7.374, "c": 7}, "sites": [["N", "8g", 0.1782, 0.238, 0.25], ["H", "8f", 0, 0.5167, 0.6261], ["H", "8g", 0.1764, 0.3792, 0.25], ["H", "8g", 0.2373, 0.1919, 0.25], ["H", "16h", 0.1477, 0.1944, 0.1301], ["Al", "4a", 0, 0, 0], ["C", "4c", 0, 0.5726, 0.25], ["P", "8g", 0.0885, 0.7166, 0.25], ["O", "8g", 0.1652, 0.6086, 0.25], ["O", "16h", 0.0807, 0.1639, 0.5701], ["F", "4c", 0, 0.0935, 0.25]], "relaxed_in": "r²SCAN+rVV10", "starting_structure": "a measured one from the Crystallography Open Database"}, "values": {"band_gap_eV": 7.34, "gap_type": "indirect", "valence_top_at": "zone-boundary point k = (1, 0, 0)", "conduction_bottom_at": "Γ", "least_direct_gap_eV": 7.45, "least_direct_gap_at": "Γ", "band_gap_with_spin_orbit_eV": 7.34}, "ground_state": {"method": "r²SCAN+rVV10", "program": "dft", "energy_above_hull_meV_per_atom": 0, "band_gap_eV": 6.15, "magnetic_order": "none"}, "notes_on_the_results": {"notes": ["Spin–orbit coupling doesn't change the gap in r²SCAN on this structure, and so is taken not to change HSE06's."], "on_the_method": {"known_error": "In our tests on 19 crystals other than halides to which it gave over 6 eV, HSE06 missed the measured gap, mostly an edge of absorption, by 0.65 eV on average, and was usually too narrow."}}, "run_times": {"this_property": ["HSE06 single point with band energies (46 atoms, 3×3×3 k-mesh, bands at 6 k-points): 37 s on 16 vCPUs (AMD EPYC).", "r²SCAN single point (46 atoms, 24 k-points): 11 s on 4 vCPUs (AMD EPYC).", "r²SCAN single point (46 atoms, 90 k-points): 11 s on 16 vCPUs (AMD EPYC).", "r²SCAN single point with band energies, 2 runs (46 atoms, 24 k-points): 8 s (bands at 18 k-points) and 11 s (bands at 33 k-points) on 16 vCPUs (AMD EPYC).", "r²SCAN+SOC single point with band energies (46 atoms, 24 k-points, with a search for the band edges over many further k-points): 25 s on 16 vCPUs (AMD EPYC).", "Together these used 25 vCPU-minutes.", "Of these, the runs added for a study of the band edges with spin–orbit coupling (methods run: r²SCAN, r²SCAN+SOC) used 15 vCPU-minutes.", "A calculation may also rest on runs that weren't added for it."]}}